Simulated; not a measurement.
{"material": "amorphous SiO₂/largely crystalline HfO₂ with an oxide layer of 50% Ba and 50% Tl, at 10.9×10¹⁴ cations/cm²", "family": "thinner and thicker dipole layers between amorphous silica and largely crystalline hafnia", "design": {"dopant": "Tl", "codopant": "Ba", "share": 50, "cations": 12}, "added_cations_1e14_per_cm2": {"Ba": 5.44, "Tl": 5.44}, "method": "Learned potentials made this structure. NEP89 quenched the two films, and PET-MAD relaxed them, and then, with every mass set to 25 u, melted the middle of the stack at 5000 K, held it at 3200 K for 4.5 ps, cooled it to 1400 K in 9 ps and then to 100 K, and relaxed it. r²SCAN at 500 eV (PAW, Γ point, dipole correction) then relaxed it for up to 12 steps, towards 0.12 eV/Å. Atoms tagged 0 stayed where the potentials put them, and those tagged 2 moved as one body. The undoped stacks' and crystalline oxides' values were calculated beforehand in the DFT code, with the same PAW files. A threshold shift is the vacuum step of a blank, which is the same stack with a layer of HfO₂, less this stack's. The blank's layer has as many cations as this one. What HSE06 adds to the blank is taken from a blank with eight. No cell was tested for whether bonds still join the silica to the hafnia.", "check_against_measurements": "At this dose the method failed its check. With La, Al and Y, mean shifts from the blank were 0.37 V off, where predicting no shift gives 0.29, though the three came out in the measured order. From the stack with no layer, which wasn't the check's zero, they were 0.20 V off. The measured values were interpolated or scaled from other doses, and the other elements and quantities are unchecked at this one. No measured shift was compared for Ba. No measured shift was compared for Tl.", "limits": "There is no silicon channel, gate metal or fixed charge, and the layer was put at the interface by hand. The potentials have no explicit long-range electrostatics. PET-MAD's energies favour large dipoles more than r²SCAN's do, so it probably exaggerates differences between layers. The slab's free faces can set its gap. The melt's height is fixed by an assumed volume for each oxide, which the added thickness mostly repeats.", "note": "This is one small glass. Its step scatters from glass to glass by 0.6 to 1.2 V, depending on the layer, so only the mean of many is a prediction. A state's shares are as the DFT code divides it among the atoms, and another division would give other shares.", "zero_of_the_shifts": "The blank only adds HfO₂ to HfO₂, which should shift nothing, yet its vacuum step lies 0.41 ± 0.05 V from that of the stack with no layer, for an unknown cause. So the zero of these shifts is unsure by about that much, and those from the blank were mostly more negative than the measured ones.", "threshold_shift_of_all_cells_V": {"mean": -1.543, "standard_error": 0.081, "cells": 124, "mean_from_the_stack_with_no_layer": -1.138}, "r2SCAN": {"vacuum_step_hafnia_less_silica_eV": 0.268, "slab_gap_eV": 2.88, "highest_filled_state_shares": {"O": 0.94, "Si": 0.0, "Hf": 0.05, "Tl": 0.0, "Ba": 0.0}, "lowest_empty_state_shares": {"O": 0.34, "Si": 0.03, "Hf": 0.0, "Tl": 0.58, "Ba": 0.04}, "threshold_shift_V": -1.504, "largest_force_left_eV_per_angstrom": 0.105, "dopants": {"Ba": {"effective_coordination_number": 5.06, "oxygen_bond_angstrom": 2.694, "share_of_its_oxygens_on_Si": 0.48, "share_of_its_oxygens_on_Hf": 0.68}, "Tl": {"effective_coordination_number": 2.5, "oxygen_bond_angstrom": 2.493, "share_of_its_oxygens_on_Si": 0.67, "share_of_its_oxygens_on_Hf": 0.33}}, "Si_O_Si_bridges": 41, "oxygens_on_one_Si": 14, "O_O_bonds": 0}, "structure_from_the_learned_potentials": {"cell_angstrom": [10.5, 10.5, 31.0], "elements": "O Si O O Si Si O O O O O Si O Si O Si O O Si O O O O Si Si O Si O Si O Si O O O Si Si O O Si O O O Si O Si O Si Si Si O O O Si Si O O O Si O O O O O O O Si O O O O O O O O O Hf Hf O O O O O O O O Hf O O O O O O O Hf O O O O O O Hf Hf O O O O Hf O Hf Hf O O O Hf Hf O O O O Hf O O O Hf O Hf O O O Hf Hf Hf O Hf O Hf O Hf Hf Hf Hf O O Hf O Tl O Ba Tl O Tl O Tl Ba Tl Tl Ba O O O Ba Ba O O Ba", "tags": "100000110010011000101101101111001010101110010001001100001110001000001010212211122222122112221212211112211111122111121221112122222222221111221111111111111111111111111", "positions_angstrom": [[8.57, 9.433, 9.691], [5.124, 1.172, 6.283], [5.323, 3.706, 8.621], [8.865, 1.651, 5.986], [7.66, 2.62, 6.505], [10.136, 1.412, 6.956], [6.187, 9.863, 11.409], [3.898, 0.449, 10.444], [8.237, 4.099, 6.252], [4.528, 6.225, 8.627], [10.101, 9.445, 11.738], [8.641, 9.618, 8.113], [7.549, 8.554, 5.261], [1.558, 2.132, 13.17], [2.428, 2.994, 12.08], [0.167, 6.698, 8.647], [8.772, 8.165, 7.411], [3.753, 8.69, 9.088], [3.0, 10.056, 9.456], [9.89, 0.076, 7.834], [8.833, 3.071, 10.334], [1.527, 0.564, 12.569], [0.75, 8.021, 7.851], [9.217, 8.444, 10.796], [0.765, 0.02, 11.261], [2.434, 0.303, 8.146], [6.35, 8.235, 11.337], [7.959, 7.885, 11.645], [2.103, 4.215, 11.05], [3.351, 4.333, 10.012], [5.025, 7.752, 8.671], [9.002, 6.321, 5.442], [6.113, 1.761, 10.347], [10.246, 2.674, 7.984], [2.756, 0.854, 18.111], [6.013, 2.256, 8.818], [9.601, 7.608, 16.676], [3.163, 4.462, 7.223], [10.224, 2.676, 9.682], [7.619, 3.044, 14.237], [5.37, 7.386, 12.234], [3.552, 1.296, 5.902], [1.809, 5.321, 6.921], [0.015, 2.547, 13.346], [9.44, 5.14, 6.471], [1.423, 5.681, 8.474], [2.34, 0.419, 6.537], [6.944, 3.902, 15.418], [8.935, 7.883, 5.802], [7.305, 10.165, 7.388], [1.727, 9.593, 10.348], [1.861, 5.538, 11.904], [4.047, 4.688, 8.615], [1.264, 8.144, 6.302], [5.156, 1.198, 7.921], [0.493, 4.634, 6.201], [6.212, 7.89, 9.732], [5.239, 0.712, 11.329], [0.133, 1.207, 10.36], [9.471, 5.82, 7.948], [0.996, 1.225, 6.131], [10.416, 8.448, 5.398], [6.183, 2.882, 16.478], [2.024, 6.709, 6.055], [6.22, 2.295, 5.793], [6.49, 9.203, 6.34], [7.465, 2.416, 8.109], [5.609, 8.139, 7.195], [10.082, 7.235, 10.076], [2.268, 9.375, 6.014], [0.835, 3.741, 10.145], [5.518, 10.246, 5.605], [4.387, 5.012, 25.689], [0.378, 5.183, 22.156], [6.872, 10.261, 23.921], [8.347, 3.261, 25.308], [9.222, 6.453, 21.633], [8.107, 8.093, 21.709], [0.431, 1.406, 22.161], [1.622, 3.258, 23.922], [4.39, 8.51, 25.686], [6.869, 3.262, 23.926], [9.594, 3.27, 23.721], [4.39, 1.511, 25.686], [7.571, 10.228, 20.21], [5.757, 5.012, 24.216], [4.347, 10.263, 23.729], [8.192, 4.662, 16.221], [5.602, 1.838, 22.088], [1.622, 6.758, 23.925], [1.947, 1.506, 25.736], [9.642, 1.513, 25.674], [3.179, 5.221, 21.942], [0.508, 5.008, 24.208], [10.201, 10.339, 20.176], [7.201, 8.512, 25.737], [1.946, 5.006, 25.738], [2.408, 10.464, 16.81], [2.739, 5.995, 19.583], [1.631, 3.401, 20.712], [9.871, 5.706, 16.422], [0.511, 8.507, 24.205], [4.343, 6.763, 23.73], [6.868, 2.396, 19.408], [5.91, 5.039, 19.011], [4.157, 3.455, 20.048], [6.924, 3.111, 21.321], [2.594, 8.488, 21.312], [4.73, 5.688, 20.542], [0.512, 1.507, 24.205], [7.202, 1.51, 25.736], [0.215, 8.718, 22.155], [3.627, 4.121, 17.463], [8.93, 9.891, 21.702], [1.58, 10.297, 21.33], [1.947, 8.509, 25.736], [2.422, 10.451, 19.442], [6.871, 6.761, 23.926], [1.624, 10.258, 23.92], [8.625, 1.164, 19.267], [0.465, 5.419, 14.879], [5.832, 4.77, 22.012], [9.64, 5.013, 25.682], [10.17, 3.172, 21.377], [9.642, 8.509, 25.677], [8.348, 6.759, 25.309], [4.342, 3.266, 23.731], [9.595, 6.762, 23.72], [7.2, 5.011, 25.739], [3.092, 3.257, 25.315], [8.348, 10.259, 25.306], [5.759, 1.51, 24.214], [9.598, 10.262, 23.72], [3.094, 10.257, 25.312], [8.487, 4.595, 21.296], [5.294, 3.221, 18.255], [9.816, 2.758, 19.47], [2.108, 4.096, 18.816], [3.094, 6.757, 25.315], [5.76, 8.511, 24.214], [3.385, 3.058, 21.83], [8.464, 1.807, 21.558], [5.355, 7.501, 20.381], [1.844, 6.639, 21.309], [4.35, 1.303, 18.112], [6.784, 7.27, 18.558], [0.67, 4.83, 17.64], [4.982, 10.108, 20.643], [2.852, 7.682, 12.413], [1.828, 2.192, 18.094], [9.862, 5.042, 12.816], [9.062, 0.462, 17.47], [7.644, 5.109, 9.79], [0.722, 8.717, 18.278], [5.962, 4.839, 12.554], [8.001, 9.286, 16.131], [0.019, 2.217, 16.222], [2.332, 2.26, 14.584], [2.996, 1.131, 21.78], [5.775, 4.911, 14.871], [3.033, 4.794, 15.098], [8.213, 1.617, 12.377], [5.147, 1.274, 12.786], [0.052, 6.827, 20.217], [4.431, 0.952, 15.269]]}, "structure_after_r2SCAN": {"cell_angstrom": [10.5, 10.5, 31.0], "elements": "O Si O O Si Si O O O O O Si O Si O Si O O Si O O O O Si Si O Si O Si O Si O O O Si Si O O Si O O O Si O Si O Si Si Si O O O Si Si O O O Si O O O O O O O Si O O O O O O O O O Hf Hf O O O O O O O O Hf O O O O O O O Hf O O O O O O Hf Hf O O O O Hf O Hf Hf O O O Hf Hf O O O O Hf O O O Hf O Hf O O O Hf Hf Hf O Hf O Hf O Hf Hf Hf Hf O O Hf O Tl O Ba Tl O Tl O Tl Ba Tl Tl Ba O O O Ba Ba O O Ba", "tags": "100000110010011000101101101111001010101110010001001100001110001000001010212211122222122112221212211112211111122111121221112122222222221111221111111111111111111111111", "positions_angstrom": [[8.563, 9.444, 9.688], [5.124, 1.172, 6.283], [5.323, 3.706, 8.621], [8.865, 1.651, 5.986], [7.66, 2.62, 6.505], [10.136, 1.412, 6.956], [6.157, 9.861, 11.412], [3.882, 0.458, 10.437], [8.237, 4.099, 6.252], [4.528, 6.225, 8.627], [10.091, 9.46, 11.727], [8.641, 9.618, 8.113], [7.549, 8.554, 5.261], [1.484, 2.153, 13.15], [2.336, 2.996, 12.033], [0.167, 6.698, 8.647], [8.772, 8.165, 7.411], [3.753, 8.69, 9.088], [2.99, 10.049, 9.459], [9.89, 0.076, 7.834], [8.788, 2.96, 10.327], [1.5, 0.574, 12.582], [0.75, 8.021, 7.851], [9.205, 8.456, 10.796], [0.766, 0.023, 11.261], [2.434, 0.303, 8.146], [6.332, 8.234, 11.327], [7.944, 7.907, 11.645], [2.052, 4.242, 11.024], [3.292, 4.294, 9.967], [5.025, 7.752, 8.671], [9.002, 6.321, 5.442], [6.106, 1.744, 10.338], [10.246, 2.674, 7.984], [2.554, 0.904, 18.065], [6.013, 2.256, 8.818], [9.545, 7.641, 16.614], [3.163, 4.462, 7.223], [10.208, 2.663, 9.687], [7.362, 3.252, 14.063], [5.331, 7.375, 12.179], [3.552, 1.296, 5.902], [1.809, 5.321, 6.921], [-0.071, 2.543, 13.299], [9.44, 5.14, 6.471], [1.423, 5.681, 8.474], [2.34, 0.419, 6.537], [6.679, 4.034, 15.313], [8.935, 7.883, 5.802], [7.305, 10.165, 7.388], [1.726, 9.582, 10.358], [1.885, 5.575, 11.872], [4.047, 4.688, 8.615], [1.264, 8.144, 6.302], [5.156, 1.198, 7.921], [0.493, 4.634, 6.201], [6.223, 7.904, 9.714], [5.219, 0.712, 11.323], [0.199, 1.213, 10.327], [9.471, 5.82, 7.948], [0.996, 1.225, 6.131], [10.416, 8.448, 5.398], [5.963, 2.99, 16.371], [2.024, 6.709, 6.055], [6.22, 2.295, 5.793], [6.49, 9.203, 6.34], [7.465, 2.416, 8.109], [5.609, 8.139, 7.195], [10.076, 7.252, 10.069], [2.268, 9.375, 6.014], [0.737, 3.812, 10.154], [5.518, 10.246, 5.605], [4.093, 5.041, 25.633], [0.121, 5.208, 22.107], [6.577, 10.289, 23.866], [8.052, 3.29, 25.252], [8.981, 6.441, 21.579], [7.886, 8.106, 21.574], [0.112, 1.403, 22.088], [1.327, 3.286, 23.867], [4.095, 8.538, 25.63], [6.574, 3.291, 23.87], [9.299, 3.298, 23.665], [4.095, 1.54, 25.63], [7.295, 10.21, 20.12], [5.462, 5.041, 24.16], [4.052, 10.292, 23.673], [7.894, 4.84, 16.085], [5.303, 1.913, 22.008], [1.327, 6.786, 23.869], [1.652, 1.534, 25.68], [9.347, 1.542, 25.619], [2.936, 5.25, 21.874], [0.214, 5.037, 24.152], [9.942, 10.355, 20.079], [6.906, 8.541, 25.681], [1.652, 5.034, 25.682], [2.148, 10.55, 16.753], [2.521, 6.091, 19.539], [1.358, 3.458, 20.66], [9.644, 5.729, 16.382], [0.217, 8.536, 24.149], [4.048, 6.792, 23.674], [6.604, 2.399, 19.332], [5.723, 5.037, 19.045], [3.853, 3.49, 19.939], [6.653, 3.159, 21.234], [2.314, 8.536, 21.238], [4.521, 5.77, 20.46], [0.217, 1.536, 24.149], [6.908, 1.539, 25.68], [-0.059, 8.777, 22.1], [3.416, 4.219, 17.407], [8.701, 9.953, 21.635], [1.306, 10.349, 21.269], [1.652, 8.538, 25.68], [2.21, 10.497, 19.385], [6.576, 6.789, 23.87], [1.33, 10.287, 23.864], [8.344, 1.193, 19.178], [0.215, 5.405, 14.827], [5.546, 4.79, 21.947], [9.345, 5.042, 25.626], [9.91, 3.184, 21.3], [9.347, 8.538, 25.621], [8.053, 6.788, 25.253], [4.047, 3.295, 23.675], [9.3, 6.791, 23.664], [6.905, 5.039, 25.683], [2.798, 3.286, 25.259], [8.053, 10.288, 25.25], [5.464, 1.539, 24.158], [9.303, 10.29, 23.664], [2.799, 10.286, 25.256], [8.24, 4.595, 21.235], [5.084, 3.323, 18.198], [9.556, 2.757, 19.396], [1.917, 4.162, 18.79], [2.799, 6.786, 25.259], [5.465, 8.54, 24.158], [3.147, 3.119, 21.765], [8.172, 1.805, 21.46], [5.13, 7.596, 20.46], [1.61, 6.664, 21.307], [4.14, 1.344, 18.024], [6.996, 7.826, 19.144], [0.476, 4.868, 17.575], [4.672, 10.213, 20.675], [2.879, 7.693, 12.434], [1.649, 2.256, 18.089], [9.686, 5.021, 12.816], [8.754, 0.538, 17.364], [7.703, 5.093, 9.983], [0.696, 8.576, 18.307], [5.642, 4.604, 12.455], [7.808, 9.185, 16.187], [-0.053, 2.117, 16.236], [2.246, 2.321, 14.556], [2.687, 1.198, 21.738], [5.461, 4.969, 14.738], [2.809, 4.886, 15.092], [8.137, 1.613, 12.437], [5.129, 1.308, 12.769], [-0.167, 6.835, 20.191], [4.306, 0.98, 15.278]]}, "run_times": ["melt and quench of 2 cells with the learned potential PET-MAD, 64 runs (165 atoms): 3,746 to 5,618 s each on 4 vCPUs (AMD EPYC).", "r²SCAN relaxation, 124 runs (165 atoms): 135 to 843 s each on 16 vCPUs (AMD EPYC, Intel Xeon).", "HSE06 single point, 4 runs (165 atoms): 507 to 550 s each on 16 vCPUs (AMD EPYC)."]}